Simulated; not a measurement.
{"formula": "Ta4Nb4Mo3", "space_group": "C2/m", "property": "orbital make-up of the electronic states", "method": {"name": "r²SCAN, with Löwdin's projections of the states", "program": "our DFT code", "known_error": "In our tests on 61 crystals, our DFT code and VASP agreed within 0.05 eV on a centre and 1 point on a share nine times in ten, but another choice of orbitals often changes a share by 10 to 60% of itself, and typically moves a centre by 0.1 eV, or by 0.3 for an early metal's d and 0.7 for a metal's p."}, "notes": ["Our DFT code projects the states on free atoms' orbitals, made orthogonal by Löwdin's method, and our own script averages over energy, so counts and shares are approximate.", "A shell's centre is the mean energy of the middle 80% of its filled states, over all its element's atoms, and its marks are the means around their 10% and 90% points. Its count includes its share of the bonds, so a formally empty shell has one too.", "Energies are from the Fermi level, and states are counted down to −17 eV. A shell may have gaps between its marks, so its centre is a mean and needn't be a level. Weight in a distant band can pull a mark far out, and the centre too.", "Densities of states are of both spins, and are converged to about 5%, except beside narrow peaks and in dips. Those at the Fermi level are averaged over about 0.1 eV, so beside a steep edge they take in its tail.", "The rest of the states lies in shells that aren't named, such as most elements' outer s, or in no orbital, as between the atoms. Most metals' empty p shells aren't projected on, so their neighbours' counts and shares take in part of that weight.", "These states are calculated without spin–orbit coupling, which would split Ta 5d."], "values": {"filled_shells": {"Ta 5d": {"electrons_per_atom": 3.9, "centre_eV": -1.85, "lower_mark_eV": -3.7, "upper_mark_eV": -0.3}, "Nb 4d": {"electrons_per_atom": 4.3, "centre_eV": -1.89, "lower_mark_eV": -3.8, "upper_mark_eV": -0.4}, "Mo 4d": {"electrons_per_atom": 5.3, "centre_eV": -2.0, "lower_mark_eV": -3.7, "upper_mark_eV": -0.6}}, "states_at_the_fermi_level_per_eV_per_atom": 0.99, "mean_states_per_eV_per_atom_in_ranges_from_the_fermi_level": {"−1.5 to 0 eV": 1.27, "−0.3 to 0 eV": 1.15, "0 to 0.3 eV": 0.82, "0 to 1.5 eV": 0.53}, "shares_at_the_fermi_level_percent": {"Ta 5d": 35, "Nb 4d": 35, "Mo 4d": 16, "the rest": 14}, "states_at_the_fermi_level_per_eV_per_atom_of_its_element": {"Ta 5d": 0.94, "Nb 4d": 0.94, "Mo 4d": 0.59}}, "structure": {"cell": {"a": 28.879, "b": 4.578, "c": 2.88, "beta": 93.5}, "sites": [["Ta", "4i", 0.0903, 0, 0.7413], ["Ta", "4i", 0.2735, 0, 0.1883], ["Nb", "4i", 0.1803, 0, 0.4319], ["Nb", "4i", 0.4549, 0, 0.6555], ["Mo", "2a", 0, 0, 0], ["Mo", "4i", 0.3648, 0, 0.9074]], "relaxed_in": "r²SCAN", "starting_structure": "a calculated one from the Alexandria database"}, "ground_state": {"method": "r²SCAN", "program": "our DFT code", "energy_above_hull_meV_per_atom": 52, "magnetic_order": "none"}, "notes_on_the_results": {"notes": ["Within 1.5 eV of the Fermi level the density of states, per eV and atom and averaged over about 0.1 eV, is highest (1.46) at −0.45 eV. It stays above half of that from −2.23 to +0.28 eV, which reaches beyond those 1.5 eV. Within 1.5 eV of the Fermi level it is lowest (0.41) at +1.00 eV."]}, "run_times": {"this_property": ["Our DFT code, r²SCAN single point with density of states (11 atoms, 768 k-points, 5,175-point k-mesh for the density of states): 2.5 min on 16 vCPUs (AMD EPYC)."]}}